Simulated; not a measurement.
{"host": "amorphous Ni₅₅W₄₅", "what": "The cells of an amorphous conductor, as hosts for diffusing guests.", "lab_check": "Only four hosts' densities were compared with measured ones, and with no pass mark. The main method's was 3% under that of Ta–Si–N (from Pokela et al.'s atomic density, 1991), 7% over that of Ni–P (Ogi et al., 2002), 0.2% under that of CuZr (as quoted in arXiv:2508.11989), and 3% under that of Pd₄Si (as quoted by Rodríguez et al., 2022).", "method": "Plane-wave PAW r²SCAN, with a Gaussian smearing of 0.1 eV. The lattices and values are on a shifted 2×2×2 mesh, and the atoms were last relaxed at the one k-point (¼, ¼, ¼). PBEsol's and RPBE's densities only scale those cells to the same pressure. The states at the Fermi level are a mean over 0.5 eV, of both spins. Neighbours lie within 0.45 Å of the sum of the two covalent radii.", "cells": "3 periodic cells with no surface, chosen from four or five for a low energy and no strong Bragg peak, though so small a cell can be partly ordered or demixed. Learned potentials quenched them from the melt (NEP89, under 1 GPa, at about 2 and 30 K/ps; PET-MAD-S 1.6 at about 60 K/ps). The learned PET-MAD-S 1.6 annealed each briefly and kept whichever of 520 or more local disturbances, swaps of unlike atoms among them, lowered it, and r²SCAN relaxed it to about zero stress. Such a glass can still settle further, and a deposited film can be more porous, less pure or crystalline.", "atoms_in_a_cell": {"Ni": 55, "W": 45}, "in_r²SCAN_without_spin": {"density_g_cm3": 14.75, "one_cell's_rough_bulk_modulus_GPa": 280, "states_at_the_Fermi_level_per_eV_and_atom": 0.85, "mean_Bader_charges_e": {"Ni": -0.38, "W": 0.46}}, "density_g_cm3": {"r²SCAN": 14.75, "PBEsol": 14.89, "RPBE": 14.12}, "neighbours_in_r²SCAN": {"Ni around Ni": {"count": 5.26, "mean_Å": 2.51}, "W around Ni": {"count": 6.31, "mean_Å": 2.67}, "Ni around W": {"count": 7.71, "mean_Å": 2.67}, "W around W": {"count": 6.52, "mean_Å": 2.93}}, "cells_in_r²SCAN_Å": [{"lattice": [[11.096, 0.218, 0.059], [0.215, 10.659, -0.013], [0.063, -0.016, 10.935]], "atoms": "Ni 7.67 0.19 8.57; Ni 1.60 8.85 8.17; Ni 6.88 5.94 7.04; Ni 9.61 8.41 3.37; Ni 3.77 9.15 2.28; Ni 10.28 1.85 6.00; Ni 9.67 1.61 8.25; Ni 4.47 5.77 7.85; Ni 10.78 5.63 9.62; Ni 5.81 8.54 0.17; Ni 0.60 4.44 3.55; Ni 0.41 0.04 9.57; Ni 9.31 10.75 2.45; Ni 4.78 5.27 2.09; Ni 7.14 4.05 2.31; Ni 3.58 3.40 0.76; Ni 8.37 6.39 8.96; Ni 3.50 2.38 5.31; Ni 9.46 4.17 2.86; Ni 1.63 0.61 4.81; Ni 3.42 6.97 3.43; Ni 5.08 8.77 4.53; Ni 6.60 1.51 2.62; Ni 3.03 10.57 9.04; Ni 11.27 7.39 7.19; Ni 6.09 7.18 9.11; Ni 11.11 0.89 1.18; Ni 4.17 10.14 0.13; Ni 9.13 4.13 8.73; Ni 4.47 1.46 10.00; Ni 6.03 10.29 6.31; Ni 7.75 8.52 7.35; Ni 8.01 2.36 9.85; Ni 4.30 3.51 8.99; Ni 1.96 6.22 8.42; Ni 0.30 3.40 1.36; Ni 0.77 5.27 5.89; Ni 10.01 3.98 5.26; Ni 0.54 9.70 3.04; Ni 6.05 1.81 5.19; Ni 2.14 2.17 8.79; Ni 5.84 10.04 2.18; Ni 2.13 0.29 2.37; Ni 1.67 7.77 2.02; Ni 2.59 9.06 4.23; Ni 9.66 8.25 5.75; Ni 0.90 9.11 5.88; Ni 9.83 6.20 4.40; Ni 6.19 1.97 8.27; Ni 1.57 6.80 10.73; Ni 1.19 2.89 5.36; Ni 8.02 0.64 6.35; Ni 4.34 1.33 1.62; Ni 9.17 6.98 0.15; Ni 3.75 7.35 0.86; W 3.42 9.74 6.52; W 5.34 3.82 6.51; W 10.14 9.88 7.63; W 7.43 10.08 4.18; W 6.61 4.51 9.08; W 9.23 0.20 10.51; W 3.66 8.02 9.17; W 4.20 0.44 4.04; W 1.94 9.31 0.17; W 4.08 1.37 7.37; W 5.58 9.91 8.82; W 2.45 2.63 2.95; W 10.73 2.70 10.19; W 5.97 3.21 0.37; W 7.92 8.89 1.52; W 4.99 3.25 3.41; W 2.69 4.12 7.17; W 10.07 10.47 4.82; W 8.28 6.36 2.49; W 7.46 7.43 4.82; W 5.16 5.96 4.95; W 10.78 8.14 9.48; W 8.01 3.15 6.80; W 5.34 7.93 6.85; W 8.79 2.24 1.40; W 2.86 4.78 4.54; W 0.15 3.55 7.60; W 1.05 0.69 7.22; W 2.27 5.31 1.80; W 2.77 7.17 6.14; W 10.84 6.17 1.82; W 8.38 2.17 4.21; W 0.80 7.22 4.19; W 2.13 1.50 0.19; W 10.57 8.97 1.00; W 8.82 4.57 0.23; W 6.56 6.10 0.42; W 4.15 5.53 10.34; W 9.36 5.86 6.82; W 5.76 7.52 2.56; W 6.54 0.51 0.14; W 7.57 4.69 4.74; W 10.97 2.05 3.41; W 8.03 8.68 9.80; W 1.78 4.21 10.15"}, {"lattice": [[11.028, 0.01, 0.12], [0.01, 10.634, -0.095], [0.12, -0.095, 11.063]], "atoms": "Ni 4.79 5.72 0.76; Ni 7.75 6.03 1.74; Ni 6.60 5.25 5.56; Ni 5.73 1.43 11.08; Ni 5.21 3.41 6.48; Ni 10.40 3.07 7.12; Ni 3.89 3.40 0.14; Ni 2.97 10.12 8.29; Ni 10.97 10.33 4.48; Ni 3.46 1.32 9.83; Ni 7.73 1.23 4.22; Ni 10.69 9.01 2.39; Ni 5.26 7.37 5.51; Ni 2.01 9.59 2.07; Ni 1.61 4.74 1.41; Ni 9.34 5.06 9.12; Ni 9.94 1.97 4.00; Ni 4.11 7.99 7.70; Ni 0.24 5.10 10.68; Ni 5.00 7.06 9.84; Ni 8.27 2.31 7.99; Ni 6.23 9.53 5.35; Ni 0.71 6.28 6.14; Ni 2.47 9.95 10.73; Ni 4.45 9.10 3.47; Ni 5.29 4.55 9.62; Ni 6.97 10.23 0.61; Ni 3.59 2.72 4.64; Ni 1.63 3.00 3.17; Ni 7.98 9.74 7.10; Ni 8.44 5.55 4.11; Ni 8.42 8.49 1.83; Ni 5.98 5.36 3.05; Ni 1.75 8.19 7.15; Ni 5.18 0.78 4.35; Ni 7.21 8.32 10.20; Ni 9.41 0.85 6.12; Ni 2.57 6.07 7.97; Ni 6.72 1.50 2.15; Ni 7.41 3.40 9.81; Ni 1.37 7.20 2.22; Ni 4.45 2.03 2.37; Ni 0.73 4.56 8.27; Ni 0.53 0.86 2.54; Ni 7.23 4.72 7.81; Ni 2.59 7.92 9.47; Ni 6.38 8.05 8.03; Ni 8.84 4.42 0.37; Ni 8.69 7.43 8.52; Ni 0.70 9.53 8.93; Ni 1.65 3.07 10.47; Ni 6.68 9.90 2.94; Ni 5.31 10.25 7.53; Ni 4.33 5.04 4.88; Ni 3.03 6.81 5.71; W 3.35 7.92 0.73; W 9.06 0.35 2.19; W 6.95 7.54 3.71; W 0.17 6.97 8.72; W 7.77 7.44 6.15; W 4.42 10.39 1.35; W 3.77 4.28 2.48; W 10.28 5.67 2.20; W 5.61 2.12 8.68; W 9.44 6.89 11.01; W 5.93 7.97 1.29; W 10.63 4.31 4.61; W 10.23 8.64 6.65; W 7.18 5.85 10.26; W 2.32 4.22 6.22; W 4.93 9.57 9.91; W 8.38 3.45 2.74; W 0.31 0.53 11.02; W 2.71 0.50 3.97; W 0.93 2.03 5.35; W 3.62 1.42 6.79; W 2.38 1.59 1.14; W 1.20 10.41 6.44; W 6.02 3.19 4.07; W 3.27 3.57 8.53; W 1.58 8.43 4.45; W 4.97 5.71 7.43; W 8.68 9.55 4.45; W 6.69 1.22 6.40; W 10.75 3.05 1.56; W 6.35 3.72 1.06; W 9.49 5.58 6.75; W 8.39 1.75 0.16; W 0.56 8.14 0.07; W 1.76 5.52 3.93; W 10.30 2.90 9.80; W 7.28 0.12 9.31; W 3.95 6.84 3.12; W 8.28 3.29 5.65; W 3.69 9.46 5.80; W 9.41 9.55 10.57; W 10.18 7.35 4.31; W 1.36 1.77 8.27; W 2.79 5.53 10.38; W 9.90 0.54 8.54"}, {"lattice": [[10.926, 0.112, 0.085], [0.112, 10.636, 0.092], [0.087, 0.089, 11.149]], "atoms": "Ni 4.05 10.05 5.18; Ni 0.26 3.31 1.37; Ni 5.07 1.46 5.60; Ni 7.09 2.42 9.11; Ni 9.31 6.67 2.67; Ni 5.93 3.41 7.08; Ni 10.87 10.36 4.79; Ni 6.23 3.43 11.14; Ni 4.16 2.35 0.81; Ni 0.23 1.70 3.32; Ni 6.65 8.00 4.63; Ni 1.48 5.34 0.65; Ni 4.33 5.21 7.29; Ni 5.61 9.39 8.85; Ni 9.99 5.37 0.78; Ni 8.96 6.76 5.04; Ni 10.10 1.84 5.81; Ni 0.40 7.50 1.34; Ni 1.18 1.68 6.85; Ni 0.37 5.29 2.95; Ni 9.54 1.61 1.42; Ni 9.11 6.07 7.32; Ni 2.44 8.62 1.99; Ni 7.11 7.43 8.68; Ni 6.46 6.89 10.85; Ni 8.35 3.95 7.87; Ni 2.08 10.15 3.62; Ni 2.01 4.45 6.77; Ni 5.48 7.39 6.77; Ni 1.77 2.79 8.76; Ni 5.59 1.12 7.93; Ni 5.46 6.57 2.00; Ni 3.43 9.55 9.71; Ni 2.94 1.22 10.24; Ni 2.23 5.62 4.52; Ni 8.47 10.18 1.72; Ni 3.76 8.85 7.31; Ni 3.87 10.52 1.04; Ni 8.75 5.90 9.83; Ni 1.21 0.26 8.82; Ni 1.82 9.70 6.22; Ni 10.70 3.87 7.29; Ni 7.20 8.14 2.18; Ni 10.91 10.02 2.25; Ni 0.12 5.73 5.58; Ni 2.56 7.43 10.95; Ni 0.42 6.10 7.94; Ni 6.12 10.25 1.54; Ni 0.24 6.84 10.20; Ni 8.67 10.20 5.82; Ni 7.98 8.14 6.67; Ni 2.27 3.37 11.00; Ni 8.11 1.06 10.74; Ni 2.89 8.03 4.58; Ni 3.55 2.75 7.09; W 0.37 1.64 10.71; W 10.63 8.16 6.33; W 4.72 8.88 3.09; W 4.39 7.15 9.08; W 3.86 3.72 4.90; W 4.37 3.21 9.36; W 1.47 8.35 8.68; W 9.11 3.80 2.73; W 4.81 6.17 4.58; W 3.05 6.36 2.38; W 7.64 1.77 6.48; W 6.92 1.88 1.82; W 6.71 10.57 3.97; W 7.48 5.25 1.03; W 7.25 5.66 3.62; W 4.64 8.28 0.44; W 8.75 3.43 10.79; W 9.76 1.97 8.67; W 1.58 9.77 11.24; W 6.35 5.02 9.07; W 3.33 0.50 7.63; W 8.75 1.37 3.82; W 7.96 10.49 8.45; W 9.07 4.17 5.34; W 7.27 9.28 10.75; W 0.57 7.76 3.78; W 9.04 8.94 3.75; W 9.01 7.64 0.45; W 4.16 5.07 0.19; W 2.49 6.87 6.70; W 2.50 3.71 2.46; W 5.26 4.08 2.43; W 1.90 1.24 1.64; W 2.49 5.42 9.29; W 0.83 3.50 4.78; W 6.92 5.57 6.26; W 10.48 10.45 7.44; W 2.47 1.43 4.85; W 6.56 3.07 4.41; W 10.05 9.99 10.51; W 4.41 1.28 3.08; W 9.53 8.10 8.75; W 10.99 4.43 9.85; W 5.53 0.80 10.35; W 6.13 9.81 6.49"}], "run_times": ["r²SCAN relaxations of a host's cell, and its pressures in PBEsol and RPBE, in the DFT code, 4 runs (100 atoms): 39 to 49 s each on one H200.", "a search for open vacancies on the learned potential PET-MAD-S 1.6, 3 runs (100 atoms): 1,496 to 1,740 s each on 8 vCPUs (AMD EPYC).", "a search for paths on the learned potential PET-MAD-S 1.6, 3 runs (99 atoms): 2,203 to 2,297 s each on 4 vCPUs (AMD EPYC).", "r²SCAN relaxations and elastic bands in the DFT code, for a hop into a vacancy, 10 runs (99 atoms): 25 to 75 s each on one H200.", "r²SCAN relaxations and elastic bands in the DFT code, for a hop into a vacancy, 2 runs (99 atoms): 37 to 40 s each on one H100.", "searches for lower electronic states, and single points in r²SCAN, PBEsol and RPBE, in the DFT code, 2 runs (100 atoms): 46 to 49 s each on one H200.", "searches for lower electronic states, and single points in r²SCAN, PBEsol and RPBE, in the DFT code (100 atoms): 49 s on one H100.", "r²SCAN relaxations at two volumes in the DFT code (100 atoms): 14 s on one H200."]}